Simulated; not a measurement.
{"material": "monolayer GeS on ZrSiTe", "family": "contacts to monolayer semiconductors", "design": {"channel": "GeS", "contact": "ZrSiTe", "face": null}, "system": "monolayer GeS on ZrSiTe", "channel": "GeS", "contact": "ZrSiTe", "contact_structure": "ZrSiS type", "contact_face": "(001)", "method": "One unstrained sheet on a slab of the contact, relaxed in r²SCAN+rVV10 by our DFT code, with 0.1 eV of Gaussian smearing, from a structure that the learned potential PET-MAD had chosen and relaxed. The free sheet's HSE06 band edges, with spin–orbit shifts from r²SCAN in VASP, are placed by the electrostatic potential at the sheet's innermost atoms. The values are the cells' weighted mean.", "check_against_measurements": {"summary": "Against published spectra of 18 monolayers on clean conductors (such as those of Bruix et al.), hole barriers were 0.20 eV off (root mean square, and 0.64 at worst), and the change from one channel to another 0.13 eV off, while three monolayer transistors' electron barriers (Xing et al. and Liu et al.) were 0.16 to 0.63 eV under the calculated ones. The change from one contact to another is much less sure: in those spectra it was 0.23 eV off, no better than predicting no change (0.20), and in devices, mostly of thicker flakes that were calculated as one sheet, it was 0.34 eV off against 0.42, a gain that rests on one laboratory's series, with only 5 of 14 large calculated changes measured at half their size or more. One more measured contact gave no result, as its relaxation didn't settle. A later comparison, with one spectrum each of MoSSe, WSSe, PtTe₂, phosphorene, arsenene and PbI₂ (such as that of Sakano et al.), was worse: their hole barriers were 0.38 eV off (0.73 for phosphorene), and a change of channel 0.41 eV, against 0.73 for predicting none. Beyond those, only the dichalcogenides of Mo and W, PtSe₂, InSe and GaSe were compared. The other properties, the metallic compounds and most of the other contacts weren't.", "properties": {"electron barrier": {"bar": "missed, with an error of 0.23 eV in a change of contact in spectra, against 0.20 for predicting no change, though it met the bar in devices and, over all the spectra, for a change of channel", "least_change_taken_as_resolved": "0.45 eV"}, "hole barrier": {"bar": "missed, with an error of 0.23 eV in a change of contact in spectra, against 0.20 for predicting no change, though it met the bar in devices and, over all the spectra, for a change of channel", "least_change_taken_as_resolved": "0.45 eV"}}, "failed": {"a barrier's change between two contacts, against spectra": "an error in a change of 0.23 eV, against a bar of 0.40 and 0.20 for predicting no change, though it beat that against devices"}}, "limits": "This is an ideal, clean and static contact to an undoped sheet, unlike a metal that is evaporated straight onto one. The free sheet's edges are moved rigidly, which leaves out the contact's screening of the gap and the mixing of their states. Barriers read from transistors can be far lower. Only pure Fe, Co and Ni have spin, and no charge density wave is looked for, though a contact's free top layer can relax into one. The sheet can shift one thin slab's work function by up to about 0.3 eV.", "definitions": "The electron barrier is the sheet's conduction edge less the Fermi level, and the hole barrier the Fermi level less its valence edge. The spacing is between the two facing planes of atoms. The work of separation parts the two without letting either relax.", "free_sheet": {"structure": "puckered", "lattice_A": [3.532, 4.607], "ionisation_energy_eV": 5.555, "electron_affinity_eV": 3.155}, "values": {"electron_barrier_eV": 1.72, "hole_barrier_eV": 0.679, "work_function_of_slab_underside_eV": 4.909, "vacuum_level_change_on_adding_sheet_eV": -0.002, "rigid_work_of_separation_J_per_m2": 0.301, "spacing_between_outer_planes_A": 3.356}, "cells": [{"contact_thickness": "1 layer", "contact_strains": [0.0105, -0.0117], "area_A2": 162.73, "weight": 1, "values": {"electron_barrier_eV": 1.72, "hole_barrier_eV": 0.679, "work_function_of_slab_underside_eV": 4.909, "vacuum_level_change_on_adding_sheet_eV": -0.002, "rigid_work_of_separation_J_per_m2": 0.301, "spacing_between_outer_planes_A": 3.356}, "largest_force_eV_per_A": 0.009, "structure_from_learned_potential": {"cell_A": [[7.065, 9.213, 0.0], [-14.13, 4.607, 0.0], [0.0, 0.0, 27.125]], "symbols": ["Ge", "Ge", "S", "S", "Ge", "Ge", "S", "S", "Ge", "Ge", "S", "S", "Ge", "Ge", "S", "S", "Ge", "Ge", "S", "S", "Ge", "Ge", "S", "S", "Ge", "Ge", "S", "S", "Ge", "Ge", "S", "S", "Ge", "Ge", "S", "S", "Ge", "Ge", "S", "S", "Te", "Te", "Te", "Te", "Te", "Te", "Te", "Te", "Te", "Te", "Te", "Te", "Zr", "Zr", "Zr", "Zr", "Zr", "Zr", "Zr", "Zr", "Zr", "Zr", "Zr", "Zr", "Si", "Si", "Si", "Si", "Si", "Si", "Si", "Si", "Si", "Si", "Si", "Si", "Si", "Si", "Si", "Si", "Si", "Si", "Si", "Si", "Si", "Si", "Si", "Si", "Zr", "Zr", "Zr", "Zr", "Zr", "Zr", "Zr", "Zr", "Zr", "Zr", "Zr", "Zr", "Te", "Te", "Te", "Te", "Te", "Te", "Te", "Te", "Te", "Te", "Te", "Te"], "positions_A": [[-16.596, 13.498, 17.451], [-14.855, 15.803, 20.109], [-16.616, 14.195, 19.768], [-14.862, 16.502, 17.811], [-13.081, 13.478, 17.435], [-11.326, 15.823, 20.074], [-13.082, 14.209, 19.735], [-11.315, 16.526, 17.77], [-13.1, 18.115, 17.48], [-11.322, 20.452, 20.086], [-13.081, 18.827, 19.781], [-11.31, 21.105, 17.756], [-9.542, 13.506, 17.461], [-7.785, 15.849, 20.069], [-9.543, 14.23, 19.755], [-7.787, 16.53, 17.749], [-9.551, 18.167, 17.525], [-7.767, 20.438, 20.126], [-9.55, 18.832, 19.848], [-7.781, 21.083, 17.802], [-6.016, 8.907, 17.464], [-4.246, 11.206, 20.105], [-6.014, 9.601, 19.779], [-4.252, 11.887, 17.797], [-5.997, 13.524, 17.492], [-4.249, 15.837, 20.1], [-6.018, 14.228, 19.798], [-4.26, 16.501, 17.781], [-6.005, 18.136, 17.461], [-4.241, 20.416, 20.118], [-6.012, 18.817, 19.794], [-4.24, 21.107, 17.812], [-2.492, 13.502, 17.466], [-0.725, 15.828, 20.089], [-2.491, 14.218, 19.774], [-0.715, 16.496, 17.771], [-2.486, 18.094, 17.433], [-0.719, 20.425, 20.088], [-2.476, 18.815, 19.743], [-0.701, 21.123, 17.782], [2.349, 6.903, 14.032], [1.175, 3.445, 14.02], [-0.002, -0.009, 14.02], [-1.181, 8.06, 14.025], [-2.354, 4.6, 14.004], [-3.532, 1.148, 14.025], [-4.704, 9.213, 14.024], [-5.885, 5.765, 14.015], [-7.058, 2.306, 14.034], [-8.24, 10.363, 14.037], [-9.422, 6.91, 14.041], [-10.594, 3.452, 14.029], [0.004, 5.757, 12.643], [-1.18, 2.293, 12.643], [4.704, 8.053, 12.645], [-3.533, 6.912, 12.642], [-4.714, 3.453, 12.641], [1.18, 9.212, 12.646], [-7.069, 8.064, 12.645], [-8.238, 4.608, 12.644], [-2.346, 10.367, 12.644], [-10.594, 9.211, 12.646], [-11.768, 5.752, 12.646], [-5.887, 11.511, 12.646], [1.768, 5.181, 10.525], [0.59, 1.724, 10.526], [-7.653, 12.091, 10.525], [-1.764, 6.334, 10.524], [-2.944, 2.877, 10.524], [2.944, 8.636, 10.524], [-5.298, 7.488, 10.524], [-6.475, 4.032, 10.523], [-0.586, 9.79, 10.524], [-8.831, 8.638, 10.524], [-10.006, 5.182, 10.525], [-4.118, 10.941, 10.526], [0.59, 7.485, 10.516], [-0.588, 4.028, 10.517], [-1.767, 0.571, 10.516], [-2.942, 8.639, 10.516], [-4.121, 5.183, 10.515], [-5.298, 1.727, 10.514], [-6.476, 9.789, 10.516], [-7.653, 6.336, 10.516], [-8.829, 2.88, 10.516], [4.121, 6.332, 10.516], [-11.185, 7.484, 10.518], [-12.363, 4.028, 10.518], [2.355, 6.91, 8.397], [1.178, 3.455, 8.397], [0.0, 0.0, 8.397], [-1.178, 8.062, 8.397], [-2.355, 4.607, 8.397], [-3.532, 1.152, 8.397], [-4.71, 9.213, 8.397], [-5.888, 5.758, 8.397], [-7.065, 2.303, 8.397], [-8.242, 10.365, 8.397], [-9.42, 6.91, 8.397], [-10.598, 3.455, 8.397], [0.0, 5.758, 7.0], [-1.178, 2.303, 7.0], [4.71, 8.062, 7.0], [-3.532, 6.91, 7.0], [-4.71, 3.455, 7.0], [1.178, 9.213, 7.0], [-7.065, 8.062, 7.0], [-8.242, 4.607, 7.0], [-2.355, 10.365, 7.0], [-10.598, 9.213, 7.0], [-11.775, 5.758, 7.0], [-5.888, 11.517, 7.0]]}, "structure_after_dft": {"cell_A": [[7.065, 9.213, 0.0], [-14.13, 4.607, 0.0], [0.0, 0.0, 27.125]], "symbols": ["Ge", "Ge", "S", "S", "Ge", "Ge", "S", "S", "Ge", "Ge", "S", "S", "Ge", "Ge", "S", "S", "Ge", "Ge", "S", "S", "Ge", "Ge", "S", "S", "Ge", "Ge", "S", "S", "Ge", "Ge", "S", "S", "Ge", "Ge", "S", "S", "Ge", "Ge", "S", "S", "Te", "Te", "Te", "Te", "Te", "Te", "Te", "Te", "Te", "Te", "Te", "Te", "Zr", "Zr", "Zr", "Zr", "Zr", "Zr", "Zr", "Zr", "Zr", "Zr", "Zr", "Zr", "Si", "Si", "Si", "Si", "Si", "Si", "Si", "Si", "Si", "Si", "Si", "Si", "Si", "Si", "Si", "Si", "Si", "Si", "Si", "Si", "Si", "Si", "Si", "Si", "Zr", "Zr", "Zr", "Zr", "Zr", "Zr", "Zr", "Zr", "Zr", "Zr", "Zr", "Zr", "Te", "Te", "Te", "Te", "Te", "Te", "Te", "Te", "Te", "Te", "Te", "Te"], "positions_A": [[-16.603, 13.506, 17.402], [-14.848, 15.769, 20.042], [-16.617, 14.163, 19.73], [-14.866, 16.475, 17.751], [-13.076, 13.469, 17.368], [-11.323, 15.816, 19.974], [-13.072, 14.189, 19.669], [-11.315, 16.52, 17.673], [-13.116, 18.104, 17.435], [-11.337, 20.459, 19.992], [-13.091, 18.828, 19.734], [-11.322, 21.109, 17.652], [-9.53, 13.508, 17.402], [-7.784, 15.861, 19.969], [-9.535, 14.234, 19.698], [-7.791, 16.549, 17.648], [-9.566, 18.189, 17.492], [-7.769, 20.444, 20.051], [-9.558, 18.838, 19.824], [-7.782, 21.081, 17.719], [-6.037, 8.916, 17.409], [-4.241, 11.182, 20.032], [-6.017, 9.587, 19.734], [-4.246, 11.874, 17.727], [-5.979, 13.529, 17.451], [-4.25, 15.842, 20.009], [-6.022, 14.232, 19.758], [-4.272, 16.503, 17.686], [-6.008, 18.166, 17.423], [-4.229, 20.414, 20.045], [-6.009, 18.82, 19.762], [-4.228, 21.108, 17.737], [-2.481, 13.492, 17.426], [-0.734, 15.829, 19.993], [-2.497, 14.215, 19.729], [-0.726, 16.494, 17.669], [-2.503, 18.099, 17.367], [-0.714, 20.418, 19.998], [-2.472, 18.811, 19.682], [-0.687, 21.122, 17.691], [2.35, 6.9, 14.071], [1.179, 3.442, 14.05], [-0.015, -0.004, 14.056], [-1.178, 8.061, 14.05], [-2.351, 4.606, 14.037], [-3.538, 1.155, 14.065], [-4.699, 9.221, 14.058], [-5.885, 5.773, 14.062], [-7.06, 2.311, 14.075], [-8.233, 10.365, 14.076], [-9.423, 6.907, 14.083], [-10.601, 3.455, 14.057], [0.004, 5.757, 12.684], [-1.183, 2.296, 12.686], [4.704, 8.056, 12.69], [-3.534, 6.915, 12.684], [-4.714, 3.457, 12.686], [1.18, 9.216, 12.694], [-7.068, 8.065, 12.69], [-8.238, 4.612, 12.691], [-2.349, 10.371, 12.688], [-10.594, 9.211, 12.692], [-11.772, 5.755, 12.688], [-5.891, 11.516, 12.687], [1.768, 5.181, 10.566], [0.588, 1.726, 10.565], [-7.657, 12.092, 10.565], [-1.766, 6.334, 10.564], [-2.946, 2.879, 10.564], [2.942, 8.637, 10.566], [-5.3, 7.488, 10.565], [-6.477, 4.032, 10.565], [-0.586, 9.79, 10.566], [-8.831, 8.637, 10.566], [-10.007, 5.183, 10.566], [-4.12, 10.942, 10.565], [0.59, 7.487, 10.554], [-0.589, 4.029, 10.552], [-1.769, 0.573, 10.553], [-2.943, 8.64, 10.553], [-4.122, 5.184, 10.553], [-5.299, 1.728, 10.554], [-6.476, 9.79, 10.554], [-7.654, 6.336, 10.555], [-8.83, 2.882, 10.554], [4.121, 6.332, 10.555], [-11.186, 7.485, 10.555], [-12.364, 4.03, 10.553], [2.355, 6.91, 8.429], [1.178, 3.455, 8.429], [0.0, 0.0, 8.429], [-1.178, 8.062, 8.429], [-2.355, 4.607, 8.429], [-3.532, 1.152, 8.429], [-4.71, 9.213, 8.429], [-5.888, 5.758, 8.429], [-7.065, 2.303, 8.429], [-8.242, 10.365, 8.429], [-9.42, 6.91, 8.429], [-10.598, 3.455, 8.429], [0.0, 5.758, 7.053], [-1.178, 2.303, 7.053], [4.71, 8.062, 7.053], [-3.532, 6.91, 7.053], [-4.71, 3.455, 7.053], [1.178, 9.213, 7.053], [-7.065, 8.062, 7.053], [-8.242, 4.607, 7.053], [-2.355, 10.365, 7.053], [-10.598, 9.213, 7.053], [-11.775, 5.758, 7.053], [-5.888, 11.517, 7.053]]}}], "run_times": ["starting structure from the learned potential PET-MAD (112 atoms): 43 s on 16 vCPUs (AMD EPYC).", "r²SCAN+rVV10 relaxation in our DFT code (112 atoms): 480 s on 60 vCPUs (Intel Xeon).", "r²SCAN+rVV10 single point in our DFT code (112 atoms): 122 s on 60 vCPUs (AMD EPYC).", "r²SCAN+rVV10 single points on the whole and its two parts in our DFT code (112 atoms): 110 s on 60 vCPUs (AMD EPYC)."]}